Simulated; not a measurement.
{"formula": "ZnInGaO4", "space_group": "Cmcm", "property": "electric field gradients and quadrupole couplings", "method": {"name": "r²SCAN", "program": "dft", "known_error": "In our tests on 74 crystals, 83 quadrupole couplings of various elements lay typically 10% from the measured ones, and within 25% four times in five, though small ones can be far off."}, "notes": ["The gradients are for atoms at rest. Vzz is the tensor's principal value of largest size. A coupling is the size of eQVzz/h, for the isotope's tabulated quadrupole moment Q (Stone, IAEA, INDC(NDS)-0833, 2021). A site's number counts its element's sites in the structure's order.", "Spin–orbit coupling is left out, which can move the gradients at and beside In. In our tests it moved some heavy elements' by next to nothing, and Bi's in Bi₂Se₃ by over half.", "The remaining notes are on the crystal's structure and ground state.", "The gap of an oxide of Zn, Cd, In or tetravalent Sn in r²SCAN is often half the real one."], "caution": "Some of these results are doubtful; see the notes after them.", "values": {"sites": {"Zn": {"Vzz_1e21_V_per_m2": -6.51, "asymmetry": 0.96, "isotope": "67Zn", "quadrupole_coupling_size_MHz": 19.2, "highest_NQR_line_MHz": 5.11}, "In": {"Vzz_1e21_V_per_m2": -7.13, "asymmetry": 0.05, "isotope": "115In", "quadrupole_coupling_size_MHz": 133, "highest_NQR_line_MHz": 22.2}, "Ga": {"Vzz_1e21_V_per_m2": 5.69, "asymmetry": 0.68, "Vzz_axis": "along a", "isotope": "69Ga", "quadrupole_coupling_size_MHz": 23.5, "highest_NQR_line_MHz": 12.6}, "O1": {"Vzz_1e21_V_per_m2": -10.1, "asymmetry": 0.35, "isotope": "17O", "quadrupole_coupling_size_MHz": 6.27, "highest_NQR_line_MHz": 1.84}, "O2": {"Vzz_1e21_V_per_m2": 3.95, "asymmetry": 0.17, "isotope": "17O", "quadrupole_coupling_size_MHz": 2.44, "highest_NQR_line_MHz": 0.729}}}, "structure": {"cell": {"a": 5.797, "b": 8.96, "c": 6.419}, "sites": [["Zn", "4c", 0, 0.3383, 0.25], ["In", "4a", 0, 0, 0], ["Ga", "4c", 0, 0.6536, 0.25], ["O", "8f", 0, 0.2367, 0.5119], ["O", "8g", 0.2389, 0.5086, 0.25]], "relaxed_in": "r²SCAN", "starting_structure": "a calculated one from the Alexandria database"}, "ground_state": {"method": "r²SCAN", "program": "dft", "energy_above_hull_meV_per_atom": 62, "magnetic_order": "none"}, "notes_on_the_results": {"notes": ["By Löwdin's projections, Ga's p orbital along the axis of Vzz holds 0.44 electrons, and the two across it 0.44 each on average. These counts move charge from anions to cations, so they compare only between sites with like neighbours, and to about 0.03 electron. In our tests an imbalance of under 0.2 electron followed the gradient poorly.", "Where the asymmetry is near 1, Vzz's sign and axis say little.", "The remaining notes are on the crystal's structure and ground state.", "Another structure of this formula, one from the Materials Project in space group R3m, lies 40 meV per atom below the crystal."]}, "run_times": {"this_property": ["r²SCAN single point with electric field gradients (14 atoms, 240 k-points): 14 s on 4 vCPUs (AMD EPYC).", "r²SCAN single point (14 atoms, 240 k-points): 17 s on 4 vCPUs (AMD EPYC).", "Together these used 2.1 vCPU-minutes."]}}